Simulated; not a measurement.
{"formula": "HgAl2Te3Se", "space_group": "P1", "property": "orbital make-up of the electronic states", "method": {"name": "r²SCAN+rVV10, with Löwdin's projections of the states", "program": "our DFT code", "known_error": "In our tests on 61 crystals, our DFT code and VASP agreed within 0.05 eV on a centre and 1 point on a share nine times in ten, but another choice of orbitals often changes a share by 10 to 60% of itself, and typically moves a centre by 0.1 eV, or by 0.3 for an early metal's d and 0.7 for a metal's p."}, "notes": ["Our DFT code projects the states on free atoms' orbitals, made orthogonal by Löwdin's method, and our own script averages over energy, so counts and shares are approximate.", "A shell's centre is the mean energy of the middle 80% of its filled states, over all its element's atoms, and its marks are the means around their 10% and 90% points. Its count includes its share of the bonds, so a formally empty shell has one too.", "Energies are from the valence-band top, and states are counted down to −17 eV. A shell may have gaps between its marks, so its centre is a mean and needn't be a level. Weight in a distant band can pull a mark far out, and the centre too.", "The shares of the highest filled and the lowest empty state are means over any states that are degenerate with them. Those within 0.3 eV can differ, since a flatter band nearby can outweigh that state.", "These states are calculated without spin–orbit coupling, which would split Hg 5d, Se 4p and Te 5p.", "The remaining notes are on the crystal's structure and ground state.", "The gap in r²SCAN+rVV10 is typically 20 to 30% too narrow, by our tests.", "With spin–orbit coupling a gap in r²SCAN+rVV10 is usually too narrow, so it needn't be nearer the real one than the gap without."], "caution": "Some of these results are doubtful; see the notes after them.", "structure": {"cell": {"a": 6.076, "b": 6.1, "c": 7.15, "alpha": 114.96, "beta": 113.85, "gamma": 91.15}, "sites": [["Hg", "1a", 0, 0, 0], ["Al", "1a", 0.2642, 0.7349, 0.4946], ["Al", "1a", 0.4974, 0.4957, 0.0179], ["Te", "1a", 0.1209, 0.5816, 0.7289], ["Te", "1a", 0.6145, 0.1437, 0.7284], ["Te", "1a", 0.8744, 0.8822, 0.291], ["Se", "1a", 0.4022, 0.3995, 0.2735]], "relaxed_in": "r²SCAN+rVV10", "starting_structure": "a calculated one from the Open Quantum Materials Database"}, "values": {"filled_shells": {"Hg 5d": {"electrons_per_atom": 10.0, "centre_eV": -6.56, "lower_mark_eV": -6.7, "upper_mark_eV": -5.8}, "Al 3p": {"electrons_per_atom": 1.8, "centre_eV": null, "lower_mark_eV": null, "upper_mark_eV": -1.3}, "Te 5s": {"electrons_per_atom": 1.7, "centre_eV": -10.7, "lower_mark_eV": -11.4, "upper_mark_eV": -6.1}, "Te 5p": {"electrons_per_atom": 4.5, "centre_eV": -2.05, "lower_mark_eV": -5.0, "upper_mark_eV": -0.4}, "Se 4p": {"electrons_per_atom": 4.7, "centre_eV": -2.57, "lower_mark_eV": -5.3, "upper_mark_eV": -0.8}}, "shares_within_0.3_eV_of_the_valence_band_top_percent": {"Te 5p": 79, "Se 4p": 10, "Al 3p": 4, "Hg 5d": 2, "Te 5s": 2, "the rest": 4}, "shares_within_0.3_eV_of_the_conduction_band_bottom_percent": {"Te 5p": 24, "Al 3p": 8, "Te 5s": 6, "Se 4p": 6, "the rest": 55}, "shares_of_the_highest_filled_state_percent": {"Te 5p": 73, "Se 4p": 18, "Al 3p": 2, "Hg 5d": 2, "Te 5s": 1, "the rest": 3}, "shares_of_the_lowest_empty_state_percent": {"Te 5p": 17, "Al 3p": 14, "Te 5s": 7, "Se 4p": 5, "the rest": 57}}, "ground_state": {"method": "r²SCAN+rVV10", "program": "our DFT code", "energy_above_hull_meV_per_atom": 19, "magnetic_order": "none"}, "notes_on_the_results": {"notes": ["Part of Al 3p lies far down, among the s bands, which pull its lower mark down to −11.6 eV, and can pull its centre too, which comes out at −4.81 eV, so neither is given as a value.", "The rest of the states lies in shells that aren't named, such as most elements' outer s, or in no orbital, as between the atoms. At the conduction-band bottom it is so large that the named shells are a poor description. Most metals' empty p shells aren't projected on, so their neighbours' counts and shares take in part of that weight."]}, "run_times": {"this_property": ["Our DFT code, r²SCAN+rVV10 single point with density of states (7 atoms, 5×5×5 k-mesh, 1,100-point k-mesh for the density of states): 95 s on 16 vCPUs (Intel Xeon)."]}}